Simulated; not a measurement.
{"formula": "Nb12PtAl3", "space_group": "Pmmm", "property": "relaxed structure and formation energy", "method": {"name": "r²SCAN", "program": "dft", "known_error": "On alloys and other crystals with few anions or none in our tests, it missed measured formation enthalpies by 0.05 eV per atom and volumes by 1.5% on average. Its competing phases and elements may have used any of our builds. Put on one zero, their energies agreed within 0.13 meV per atom in nine of ten, but about one magnetic run in fifty ended in another state."}, "notes": ["A learned potential took the relaxation's first steps, and DFT finished it. No distortion of lower symmetry was looked for, except any that an order of spins or orbitals brings, so the crystal may be unstable against one.", "The values with spin–orbit coupling rest on a further run, with no atom moved. All the others leave it out.", "The hull is built from a list of measured and predicted phases of these elements, in the same method. Most of those were relaxed by a learned potential and then loosely by DFT, which in a few left the potential's cell as it was.", "In our tests the cohesive energies of 22 transition metals missed by 0.4 eV per atom on average, and a compound carries its elements' errors in proportion.", "The states at the Fermi level are averaged over about 0.1 eV.", "A label such as Nb1 counts that element's sites, in the structure's order.", "The formation energy is relative to bcc Nb, fcc Pt and fcc Al.", "Our list of phases has no other structure of this formula, so none was compared."], "structure": {"cell": {"a": 5.163, "b": 5.182, "c": 10.387}, "sites": [["Nb", "2m", 0, 0.2523, 0], ["Nb", "2n", 0, 0.2444, 0.5], ["Nb", "2s", 0.5, 0, 0.1199], ["Nb", "2s", 0.5, 0, 0.3709], ["Nb", "4x", 0.2495, 0.5, 0.249], ["Pt", "1f", 0.5, 0.5, 0], ["Al", "1h", 0.5, 0.5, 0.5], ["Al", "2q", 0, 0, 0.2516]], "relaxed_in": "r²SCAN", "before_relaxation": {"source": "a calculated one from the Alexandria database", "space_group": "Pmmm", "cell": {"a": 5.195, "b": 5.214, "c": 10.416}, "sites": [["Nb", "2m", 0, 0.252, 0], ["Nb", "2n", 0, 0.2467, 0.5], ["Nb", "2s", 0.5, 0, 0.1219], ["Nb", "2s", 0.5, 0, 0.3715], ["Nb", "4x", 0.25, 0.5, 0.249], ["Pt", "1f", 0.5, 0.5, 0], ["Al", "1h", 0.5, 0.5, 0.5], ["Al", "2q", 0, 0, 0.2524]]}}, "values": {"formation_energy_eV_per_atom": -0.305, "energy_above_hull_meV_per_atom": 16, "cohesive_energy_eV_per_atom": 6.16, "band_gap_eV": 0.0, "states_at_fermi_level_per_eV_per_atom": 1.11, "unenhanced_sommerfeld_coefficient_mJ_per_K2_per_mol_of_atoms": 2.61, "density_g_per_cm3": 8.31, "volume_Å3_per_atom": 17.37, "magnetic_order": "none", "formation_energy_with_spin_orbit_eV_per_atom": -0.308, "band_gap_with_spin_orbit_eV": 0.0, "states_at_fermi_level_with_spin_orbit_per_eV_per_atom": 1.09, "dimensions_of_bonding": 3, "is_polar": false, "nearest_neighbours_Å": {"Nb–Nb": 2.49, "Nb–Al": 2.86, "Nb–Pt": 2.87}, "neighbours": {"Nb1 and Nb3": "10 Nb (2 at 2.49 to 2.61 and 8 at 3.15 to 3.19 Å), 2 Pt at 2.87 to 2.88 Å and 2 Al at 2.92 Å", "Nb2 and Nb4": "10 Nb (2 at 2.53 to 2.68 and 8 at 3.16 to 3.19 Å) and 4 Al at 2.86 to 2.92 Å", "Nb5": "10 Nb (2 at 2.58 to 2.59 and 8 at 3.16 to 3.19 Å), 1 Pt at 2.89 Å and 3 Al (2 at 2.89 and 1 at 2.91 Å)", "Pt": "12 Nb (4 at 2.87, 4 at 2.88 and 4 at 2.89 Å) [icosahedron]", "Al1 and Al2": "12 Nb at 2.86 to 2.92 Å [icosahedron]"}, "lowest_mixture_of_other_formulas": [{"formula": "Nb2Al", "space_group": "P4_2/mnm", "share_of_atoms": 0.562, "formation_energy_eV_per_atom": -0.349, "structure_is_from": "the Materials Project"}, {"formula": "Nb7Pt", "space_group": "F4_132", "share_of_atoms": 0.312, "formation_energy_eV_per_atom": -0.252, "structure_is_from": "our own calculations"}, {"formula": "Nb13Pt3", "space_group": "Fm-3", "share_of_atoms": 0.125, "formation_energy_eV_per_atom": -0.37, "structure_is_from": "our own calculations"}], "energy_above_that_mixture_meV_per_atom": 16}, "notes_on_the_results": {"notes": ["The relaxed crystal is itself among the listed phases, one from Alexandria.", "No lower state came from starting with parallel or opposed spins."]}, "run_times": {"relaxation_and_ground_state": ["The learned potential PET-MAD, first guess at the structure, which DFT may not use (16 atoms): 9 s on 4 vCPUs (AMD EPYC).", "r²SCAN single point, 2 runs (16 atoms): 8 s (144 k-points, light settings) and 11 s (36 k-points, spin-polarised) on 4 vCPUs (AMD EPYC).", "r²SCAN single point, 22 runs (16 atoms): from 8 s to 32 s (both of those: 144 k-points, spin-polarised, light settings) on 16 vCPUs (AMD EPYC), summing to 5.0 min.", "r²SCAN relaxation (16 atoms, 144 k-points, 7 steps): 22 s on 16 vCPUs (AMD EPYC).", "r²SCAN single point with band energies (16 atoms, 180 k-points, bands at 170 k-points): 17 s on 16 vCPUs (AMD EPYC).", "r²SCAN single point with density of states (16 atoms, 64 k-points, 512-point k-mesh for the density of states): 14 s on 16 vCPUs (Intel Xeon).", "r²SCAN+SOC single point with density of states (16 atoms, 64 k-points, 512-point k-mesh for the density of states): 37 s on 16 vCPUs (AMD EPYC).", "Together these used 1.8 vCPU-hours."]}}